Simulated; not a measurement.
{"formula": "CaPt5As", "space_group": "P4/mmm", "property": "relaxed structure and formation energy", "method": {"name": "r²SCAN", "program": "our DFT code", "known_error": "On alloys and other crystals with few anions or none in our tests, it missed measured formation enthalpies by 0.05 eV per atom and volumes by 1.5% on average. Its competing phases and elements may have used any of our builds. Put on one zero, their energies agreed within 0.13 meV per atom in nine of ten, but about one magnetic run in fifty ended in another state."}, "notes": ["A learned potential took the relaxation's first steps, and DFT finished it. No distortion of lower symmetry was looked for, except any that an order of spins or orbitals brings, so the crystal may be unstable against one.", "The values with spin–orbit coupling rest on a further run, with no atom moved. All the others leave it out. In our tests on six compounds, our DFT code and VASP differed by 0.01 eV per atom on average in the coupling's effect on the formation energy.", "The hull is built from a list of measured and predicted phases of these elements, in the same method. Most of those were relaxed by a learned potential and then loosely by DFT, which in a few left the potential's cell as it was.", "In our tests the cohesive energies of 22 transition metals missed by 0.4 eV per atom on average, and a compound carries its elements' errors in proportion.", "The states at the Fermi level are averaged over about 0.1 eV.", "A label such as Pt1 counts that element's sites, in the structure's order.", "The formation energy is relative to fcc Ca, fcc Pt and black As (not its usual form).", "Our list of phases has no other structure of this formula, so none was compared."], "structure": {"cell": {"a": 4.021, "c": 7.266}, "sites": [["Ca", "1a", 0, 0, 0], ["Pt", "1c", 0.5, 0.5, 0], ["Pt", "4i", 0, 0.5, 0.2905], ["As", "1d", 0.5, 0.5, 0.5]], "relaxed_in": "r²SCAN", "before_relaxation": {"source": "a guess, made by putting other elements into another crystal's structure, and relaxing or resizing it with learned potentials", "space_group": "P4/mmm", "cell": {"a": 4.019, "c": 7.285}, "sites": [["Ca", "1a", 0, 0, 0], ["Pt", "1c", 0.5, 0.5, 0], ["Pt", "4i", 0, 0.5, 0.2932], ["As", "1d", 0.5, 0.5, 0.5]]}}, "values": {"formation_energy_eV_per_atom": -0.548, "energy_above_hull_meV_per_atom": 76, "cohesive_energy_eV_per_atom": 5.31, "band_gap_eV": 0.0, "states_at_fermi_level_per_eV_per_atom": 0.32, "unenhanced_sommerfeld_coefficient_mJ_per_K2_per_mol_of_atoms": 0.75, "density_g_per_cm3": 15.41, "volume_Å3_per_atom": 16.78, "magnetic_order": "none", "formation_energy_with_spin_orbit_eV_per_atom": -0.496, "band_gap_with_spin_orbit_eV": 0.0, "states_at_fermi_level_with_spin_orbit_per_eV_per_atom": 0.36, "dimensions_of_bonding": 3, "is_polar": false, "nearest_neighbours_Å": {"Pt–As": 2.52, "Ca–Pt": 2.84}, "neighbours": {"Ca": "12 Pt (4 at 2.84 and 8 at 2.91 Å) [cuboctahedron]", "Pt1": "4 Ca at 2.84 Å and 8 Pt at 2.91 Å [cuboctahedron]", "Pt2": "2 As at 2.52 Å (106° apart), 7 Pt (4 at 2.84, 2 at 2.91 and 1 at 3.05 Å) and 2 Ca at 2.91 Å", "As": "8 Pt at 2.52 Å [AsPt₈ cube]"}, "lowest_mixture_of_other_formulas": [{"formula": "CaPt5", "space_group": "P6/mmm", "share_of_atoms": 0.571, "formation_energy_eV_per_atom": -0.589, "structure_is_from": "the Materials Project"}, {"formula": "PtAs2", "space_group": "Pa-3", "share_of_atoms": 0.214, "formation_energy_eV_per_atom": -0.592, "structure_is_from": "the Materials Project"}, {"formula": "Ca2Pt7", "space_group": "R-3m", "share_of_atoms": 0.214, "formation_energy_eV_per_atom": -0.75, "structure_is_by_analogy": true}], "energy_above_that_mixture_meV_per_atom": 76}, "notes_on_the_results": {"notes": ["The relaxed crystal is itself among the listed phases, one built by analogy with a form of MgPt₅As.", "No lower state came from starting with parallel spins."]}, "run_times": {"relaxation_and_ground_state": ["The learned potential PET-MAD, first guess at the structure, which DFT may not use (7 atoms): 10 s on 4 vCPUs (AMD EPYC).", "Our DFT code, r²SCAN single point, 5 runs (7 atoms): from 6 s (294 k-points, light settings) to 11 s (720 k-points) on 4 vCPUs, summing to 47 s.", "Our DFT code, r²SCAN relaxation (7 atoms, 405 k-points, 5 steps): 13 s on 4 vCPUs (AMD EPYC).", "Our DFT code, r²SCAN relaxation (7 atoms, 720 k-points, 4 steps): 7 s on 16 vCPUs (Intel Xeon).", "Our DFT code, r²SCAN single point with band energies (7 atoms, 384 k-points, bands at 175 k-points): 14 s on 4 vCPUs (Intel Xeon).", "Our DFT code, r²SCAN single point with density of states (7 atoms, 144 k-points, 1,152-point k-mesh for the density of states): 14 s on 4 vCPUs (Intel Xeon).", "Our DFT code, r²SCAN+SOC single point with density of states (7 atoms, 144 k-points, 1,152-point k-mesh for the density of states): 50 s on 16 vCPUs (Intel Xeon).", "Together these used 22 vCPU-minutes."]}}